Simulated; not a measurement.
{"formula": "Y2Hf2O5Se2", "space_group": "I4/mmm", "property": "point defect", "of": {"defect": "Pm on Y's site"}, "method": {"name": "HSE06 supercell at one k-point, with the atoms held where r²SCAN left them after a search in PBEsol, and corrected for its size, with the 4f electrons of Pm held in the core, as many as Pm³⁺ has", "program": "VASP 6.6.1, with our DFT code for the band gap and the permittivities, and pydefect 0.10.1 for the correction", "known_error": "This sort of defect wasn't checked systematically, but donors' levels deeper than 0.1 eV were 0.3 eV from measured ones on average, and anion vacancies' 0.5 eV; any level at which the 4f shell of Pm gains or loses an electron is missing, and so is any charge that needs one."}, "notes": ["Charges from +2 to −2 were calculated, in a supercell of 99 atoms whose images lie 11.8 Å apart. There, at one mean-value k-point, away from Γ, VASP relaxed 15 defect structures with PBEsol, and then, with r²SCAN, the best at each charge that the defect held. A relaxation stops, often at its first step in the second functional, once it is predicted to gain under 4 meV more in the first or 8 meV in the second, and that gain is counted. One that runs out of steps may have up to 50 meV left. The size correction (after Kumagai and Oba) uses a static permittivity of 13.2 to 16.7 by axis.", "The 4f electrons of Pm are held in the core, so any band edge, level or trapping that they would bring is left out.", "An electron that might trap itself beside it wasn't sought. Only the nearest neighbours are listed, so longer bonds may be left out.", "The remaining notes are on the crystal's structure and ground state.", "The gap in r²SCAN is typically 20 to 30% too narrow, by our tests.", "With spin–orbit coupling a gap in r²SCAN is usually too narrow, so it needn't be nearer the real one than the gap without."], "caution": "Some of these results are doubtful; see the notes after them.", "structure": {"cell": {"a": 3.944, "c": 24.362}, "sites": [["Y", "4e", 0, 0, 0.3343], ["Hf", "4e", 0, 0, 0.0796], ["O", "2a", 0, 0, 0], ["O", "8g", 0, 0.5, 0.1031], ["Se", "4e", 0, 0, 0.2065]], "relaxed_in": "r²SCAN", "starting_structure": "a calculated one, made by putting other elements into a structure from the Materials Project or the Crystallography Open Database and relaxing it with the learned potential PET-OMat"}, "values": {"host_band_gap_eV": 3.1, "stable_charges": [0], "transition_levels": []}, "ground_state": {"method": "r²SCAN", "program": "our DFT code", "energy_above_hull_meV_per_atom": 35, "magnetic_order": "none"}, "notes_on_the_results": {"notes": ["VASP then ran HSE06 on one of the defect's structures and on the perfect cell, with the atoms held. Those are the states that were stable in r²SCAN or might become so, and the hybrid hasn't tested any other charge. The valence-band top is the perfect cell's highest level, moved by r²SCAN's step from its k-point to the true top, and the gap of 3.1 eV is HSE06's by our DFT code. These values leave out spin–orbit coupling, which narrows the ground state's gap by 0.14 eV.", "The defect is neutral at every Fermi level, with no level found in the gap. No positive state was found to be stable in the gap. No negative state was found to be stable in the gap.", "Counting from the valence-band top, the study from r²SCAN's energies, in the same gap, has no level in the gap.", "At a charge of 0, it has 4 O at 2.55 Å and 5 Se at 2.98 to 3.11 Å, where Y had 4 O at 2.49 Å and 5 Se at 2.96 to 3.12 Å.", "HSE06 often makes so wide a gap too narrow, by a few tenths of an eV or, in the widest, by over 2 eV, so levels may lie further from one edge or both than is given, and one just inside the true gap may be missed."]}, "run_times": {"this_property": ["Our DFT code, HSE06 single point (11 atoms, 49 k-points): 27 s on 16 vCPUs (AMD EPYC).", "Our DFT code, r²SCAN single point with band energies (11 atoms, 144 k-points, bands at 4 k-points): 10 s on 4 vCPUs (AMD EPYC).", "Our DFT code, r²SCAN DFPT Γ-point phonons, permittivity and Born charges with their ground state (11 atoms, 100 k-points, further k-points of its own for the field's response): 35 s on 16 vCPUs (AMD EPYC).", "pydefect, finite-size charge corrections, 14 runs: 2 to 4 s each on 4 vCPUs (AMD EPYC), summing to 36 s.", "Its runs, timed or not, include those on the perfect crystal, and the semilocal search for the defect's structures."]}}